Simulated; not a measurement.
{"material": "amorphous In₄₅Al₂₈Ga₂₇ oxide", "family": "amorphous oxide semiconductors", "design": {"base": "In", "second": "Ga", "second_percent": 27, "third": "Al", "third_percent": 28, "fourth": null, "fourth_percent": 0}, "nominal_atomic_percent": {"Al": 11.2, "Ga": 10.8, "In": 18.0, "O": 60.0}, "method": "One cell of this glass, which learned potentials quenched from the melt and DFT then relaxed. One cell's values scatter about the glass's. Springs kept the hot anions from pairing. So fast a quench leaves more disorder than a real glass has, and the composition may really crystallise or unmix. VASP then calculated the cells in r²SCAN+rVV10 at one k-point, without spin. A cell counts as relaxed if no force is over 0.15 eV/Å. A learned potential proposes how the ions follow a strain or a field, and directions in which it slides are pinned. That can leave one cell's modulus a fifth too high. The moduli are Voigt's averages, an upper bound. Neighbours are counted within 1.32 times the cation's usual distance to its three nearest anions, and their means are over the cations. The mean bond length averages each kind of bond's median. The formation energy is from the elements' crystals and molecules, whose runs had their own cutoff and k-meshes, with no correction. The electrons' responses are plain r²SCAN's. The spectrum is of independent electrons on a finer mesh, with the empty bands raised by HSE06's shift. Tauc's line is fitted where α is 30,000 to 200,000 per cm, and no gap is given where it ends well below the cells' lowest transitions. The index is at 633 nm, from ε∞ in a finite field, with that spectrum's dispersion.", "check_against_measurements": {"summary": "Against measurements on dense films and bulk glasses of oxides and oxynitrides, this method's mean error, and its root-mean-square error in a change, were: density 1% low and 5% (45 cases); Young's modulus 18% low and 21% (29 cases); index 1% high and 3% (34 cases); dielectric constant κ 3% low and 37% (76 cases); Tauc gap 13% low and 23% (31 cases, and 1 with no value). Over amorphous materials of all sorts, they were 1% high and 2% for 50 bond lengths, and 1% high and 13% for 53 coordination numbers. No formation energy or thermal conductivity was compared.", "properties": {"density": {"bar": "met", "least_change_taken_as_resolved": "12%"}, "Young's modulus": {"bar": "missed, with an error in a change of 21% (23% among films), against a bar of 11% and 64% for predicting no change", "least_change_taken_as_resolved": "26%"}, "refractive index": {"bar": "missed, with an error in a change of 4.1% among films, against a bar of 3.5% and 19% for predicting no change", "least_change_taken_as_resolved": "7%"}, "dielectric constant κ": {"bar": "missed, with an error in a change of 37% (45% among films), against a bar of 15% and 90% for predicting no change", "least_change_taken_as_resolved": "57%"}, "mean bond length": {"bar": "missed, with an error in a change of 2.7% among films, against a bar of 2% and 22% for predicting no change", "least_change_taken_as_resolved": "4%"}, "mean coordination number": {"bar": "missed, with an error in a change of 13% (15% among films), against a bar of 10% and 69% for predicting no change", "least_change_taken_as_resolved": "17%"}}}, "atoms_in_the_cell": {"Al": 12, "Ga": 10, "In": 18, "O": 60}, "density_g_per_cm3": 5.625, "youngs_modulus_gpa": 131.27, "mean_coordination": 5.1, "mean_bond_length_angstrom": 2.016, "formation_energy_ev_per_atom": -2.278, "static_dielectric_constant": 12.242, "refractive_index": 1.937, "bulk_modulus_gpa": 136.247, "shear_modulus_gpa": 49.003, "electronic_dielectric_constant": 3.623, "hse06_gap_between_levels_at_gamma_ev": 3.184, "failures": [], "structure_from_the_learned_potential": {"cubic_cell_side_angstrom": 10.624, "positions_angstrom": {"Al": [[5.597, 4.376, 2.215], [10.194, 0.012, 2.062], [2.547, 0.796, 3.422], [7.667, 8.999, 1.14], [1.329, 9.258, 4.433], [5.254, 9.929, 2.159], [3.624, 1.376, 6.309], [5.624, 7.201, 1.773], [8.194, 5.103, 7.083], [9.893, 0.493, 6.032], [9.131, 5.764, 4.454], [0.904, 6.778, 2.648]], "Ga": [[5.907, 5.832, 4.61], [3.122, 4.329, 7.94], [7.922, 7.353, 9.472], [6.704, 10.462, 7.054], [6.462, 0.438, 9.787], [0.454, 3.826, 6.242], [9.765, 10.307, 9.661], [5.97, 2.915, 7.003], [8.663, 1.879, 8.274], [5.561, 1.896, 4.095]], "In": [[4.561, 7.96, 8.532], [2.807, 4.945, 0.617], [7.732, 2.409, 0.953], [3.929, 1.98, 0.505], [0.733, 7.479, 9.886], [8.54, 2.357, 4.194], [2.902, 3.861, 3.779], [7.982, 9.123, 4.154], [1.609, 1.769, 9.076], [0.201, 3.289, 2.062], [9.952, 7.737, 6.77], [8.444, 5.668, 1.418], [2.792, 6.664, 5.852], [1.889, 9.394, 7.587], [4.814, 9.243, 5.118], [10.503, 4.417, 9.582], [5.735, 4.87, 9.635], [2.545, 9.506, 0.718]], "O": [[0.347, 10.437, 0.466], [1.336, 7.782, 1.261], [9.141, 7.563, 4.916], [6.587, 2.754, 2.746], [8.324, 1.068, 10.009], [6.469, 8.559, 2.743], [1.367, 3.62, 7.912], [3.004, 0.581, 10.003], [4.115, 2.947, 7.03], [5.98, 9.707, 8.644], [6.566, 5.888, 2.824], [9.344, 4.124, 3.566], [9.799, 6.42, 2.805], [8.427, 9.049, 10.099], [9.479, 6.358, 10.196], [5.082, 0.463, 6.316], [9.846, 5.201, 6.081], [1.986, 4.63, 5.475], [4.677, 5.806, 1.128], [5.865, 2.024, 10.51], [6.762, 2.481, 5.389], [2.89, 10.068, 4.613], [1.516, 7.544, 4.137], [0.378, 9.71, 5.886], [1.618, 2.302, 3.171], [8.447, 6.738, 7.792], [9.074, 3.726, 8.146], [8.581, 0.196, 7.195], [1.623, 5.124, 2.405], [8.934, 0.329, 4.546], [1.577, 5.639, 9.726], [3.874, 3.899, 9.633], [9.398, 1.62, 2.189], [6.455, 10.294, 0.892], [6.598, 4.466, 7.735], [10.612, 8.965, 8.603], [0.988, 10.345, 3.085], [7.515, 5.426, 5.376], [3.689, 1.894, 4.536], [7.204, 7.3, 0.758], [6.807, 4.371, 0.722], [6.111, 6.842, 9.17], [4.591, 7.104, 4.709], [10.401, 1.11, 8.536], [3.981, 3.479, 1.858], [9.373, 3.872, 0.669], [6.765, 9.024, 5.856], [3.859, 5.92, 7.553], [6.77, 1.637, 8.046], [10.218, 2.243, 5.794], [8.966, 9.403, 2.235], [3.661, 8.585, 6.778], [1.276, 7.309, 7.128], [4.909, 4.371, 4.028], [2.696, 8.514, 9.44], [3.625, 0.368, 2.017], [1.371, 3.113, 0.159], [5.703, 0.11, 3.676], [4.367, 8.53, 1.467], [2.266, 0.812, 7.231]]}}, "structure_relaxed_by_dft": {"cubic_cell_side_angstrom": 10.611, "positions_angstrom": {"Al": [[5.606, 4.367, 2.231], [10.186, 0.01, 2.037], [2.544, 0.793, 3.416], [7.65, 8.991, 1.136], [1.315, 9.242, 4.413], [5.24, 9.933, 2.156], [3.616, 1.386, 6.304], [5.614, 7.194, 1.789], [8.193, 5.1, 7.074], [9.87, 0.487, 6.024], [9.122, 5.757, 4.441], [0.905, 6.769, 2.642]], "Ga": [[5.904, 5.82, 4.623], [3.111, 4.337, 7.938], [7.909, 7.346, 9.459], [6.691, 10.443, 7.046], [6.444, 0.452, 9.769], [0.451, 3.822, 6.236], [9.747, 10.297, 9.633], [5.964, 2.922, 7.006], [8.656, 1.883, 8.263], [5.552, 1.906, 4.106]], "In": [[4.556, 7.948, 8.506], [2.809, 4.95, 0.631], [7.732, 2.406, 0.954], [3.906, 1.996, 0.501], [0.739, 7.469, 9.857], [8.528, 2.353, 4.181], [2.904, 3.852, 3.783], [7.962, 9.118, 4.144], [1.619, 1.761, 9.06], [0.208, 3.284, 2.06], [9.935, 7.738, 6.747], [8.445, 5.665, 1.407], [2.785, 6.656, 5.846], [1.885, 9.388, 7.577], [4.797, 9.229, 5.104], [10.502, 4.408, 9.564], [5.733, 4.861, 9.639], [2.541, 9.499, 0.712]], "O": [[0.362, 10.42, 0.448], [1.335, 7.77, 1.253], [9.119, 7.557, 4.895], [6.605, 2.756, 2.754], [8.318, 1.072, 10.004], [6.456, 8.557, 2.739], [1.354, 3.618, 7.916], [3.022, 0.571, 9.975], [4.106, 2.949, 7.03], [5.953, 9.69, 8.637], [6.566, 5.883, 2.835], [9.343, 4.119, 3.562], [9.792, 6.413, 2.798], [8.399, 9.049, 10.078], [9.478, 6.352, 10.18], [5.067, 0.462, 6.302], [9.847, 5.214, 6.07], [2.0, 4.616, 5.483], [4.674, 5.8, 1.146], [5.853, 2.045, 10.507], [6.769, 2.462, 5.403], [2.881, 10.041, 4.586], [1.51, 7.529, 4.131], [0.371, 9.699, 5.863], [1.609, 2.297, 3.186], [8.441, 6.732, 7.779], [9.07, 3.731, 8.124], [8.576, 0.166, 7.2], [1.62, 5.116, 2.411], [8.9, 0.327, 4.549], [1.588, 5.629, 9.714], [3.869, 3.902, 9.634], [9.394, 1.614, 2.181], [6.442, 10.293, 0.892], [6.602, 4.468, 7.742], [10.591, 8.954, 8.578], [0.985, 10.333, 3.065], [7.516, 5.399, 5.375], [3.673, 1.887, 4.536], [7.191, 7.291, 0.763], [6.809, 4.369, 0.737], [6.1, 6.83, 9.16], [4.567, 7.087, 4.677], [10.396, 1.12, 8.519], [3.993, 3.479, 1.877], [9.377, 3.865, 0.657], [6.745, 8.997, 5.848], [3.863, 5.928, 7.546], [6.758, 1.624, 8.044], [10.191, 2.237, 5.794], [8.956, 9.394, 2.22], [3.649, 8.576, 6.759], [1.267, 7.292, 7.12], [4.922, 4.336, 4.049], [2.693, 8.503, 9.426], [3.622, 0.38, 2.011], [1.404, 3.09, 0.175], [5.694, 0.115, 3.672], [4.349, 8.524, 1.483], [2.251, 0.818, 7.209]]}}, "run_times": ["melt and quench on the learned potential PET-MAD-S 1.6 (with VASP's single points, to correct its pressure), 6 runs (100 atoms): 3,526 to 5,759 s each on 16 vCPUs (AMD EPYC).", "r²SCAN+rVV10 relaxation in VASP, 6 runs (100 atoms): 935 to 8,832 s each on 16 vCPUs (AMD EPYC, Intel Xeon).", "r²SCAN response to a field in VASP, 4 runs (100 atoms): 2,094 to 2,925 s each on 16 vCPUs (AMD EPYC).", "r²SCAN+rVV10 force constants in VASP, 4 runs (100 atoms): 2,386 to 3,925 s each on 16 vCPUs (AMD EPYC).", "r²SCAN+rVV10 elastic constants in VASP, 6 runs (100 atoms): 2,307 to 12,705 s each on 16 vCPUs (AMD EPYC, Intel Xeon).", "HSE06 levels in VASP, 4 runs (100 atoms): 287 to 360 s each on 16 vCPUs (AMD EPYC).", "r²SCAN optical spectrum in VASP, 4 runs (100 atoms): 1,172 to 2,457 s each on 16 vCPUs (AMD EPYC, Intel Xeon)."]}